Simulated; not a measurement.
{"formula": "Cu3Sn", "space_group": "P6_3/mmc", "property": "dilute substitutional solute", "of": {"solute": "Mo"}, "method": {"name": "r²SCAN supercell, relaxed in a fixed cell and corrected for its strain", "program": "dft", "known_error": "In pure non-magnetic metals, plain r²SCAN missed 22 measured heats of solution by 0.13 eV on average and up to 0.5, 32 changes of volume by 0.6 Å³ and up to 3.8, with transition metals' the worst, and 18 bindings with a vacancy by 0.07 eV and up to 0.2, and all three heats at saturation were 0.3 to 0.7 eV too high; no compound was checked."}, "notes": ["One atom of Mo took the place of one of Cu or Sn in a supercell of 48 atoms that repeats every 9.5 Å, and the atoms were relaxed in the fixed cell. Each of two unlike sites was calculated.", "The values leave out spin–orbit coupling.", "The remaining notes are on the crystal's structure and ground state.", "r²SCAN puts grey tin, the reference for Sn, about 0.1 eV per atom too far below white tin, the metal (against the real difference in Mehl et al., arXiv:2010.07168). So a metal's formation energy can be about 0.1 eV too high for each Sn atom, as our fit to measured intermetallics also finds, with a wide scatter. That changes its energy above the hull only where elemental Sn is a competing phase."], "structure": {"cell": {"a": 5.512, "c": 4.27}, "sites": [["Cu", "6h", 0.8446, 0.6892, 0.25], ["Sn", "2c", "1/3", "2/3", 0.25]], "relaxed_in": "r²SCAN", "starting_structure": "a calculated one from the Materials Project"}, "values": {"replaces": "Cu", "heat_of_solution_from_its_element_eV": 1.41, "chemical_potential_of_the_replaced_atom_for_that_heat_from_its_element_eV": 0.0, "heat_of_solution_at_saturation_eV": 1.41, "change_of_volume_Å3_per_solute_atom": 5.8}, "ground_state": {"method": "r²SCAN", "program": "dft", "energy_above_hull_meV_per_atom": 26, "magnetic_order": "none"}, "notes_on_the_results": {"notes": ["Its heat of solution on Cu is 1.41 eV, counted from bcc Mo (space group Im-3m). By these energies the host lies above a mixture of other phases, and so can't grow in equilibrium. The conditions that those would set stand in for its growth, with a chemical potential, counted from the element at 0 K, of 0.00 eV for Cu. The heat would be 2.06 eV on Sn. None of the compounds of Mo that were calculated would form first in that growth, so the heat at saturation is the same. The higher the heat at saturation, the less dissolves. The host lies 26 meV per atom above its competing phases of other formulas, and is taken as level with them for the chemical potentials, which is a convention: setting them by the host and some of those phases could move a heat by many times that much.", "With the Mo on Cu, relaxing moves the nearest atoms: 8 Cu by 0.04 Å outwards on average; 4 Sn by 0.04 Å outwards on average. The Mo ends 0.12 Å off the site, and as nearest neighbours has 8 Cu at 2.68 to 2.86 Å and 4 Sn at 2.72 to 2.78 Å. By the cell's stress and the host's bulk modulus, each atom of Mo would swell the crystal by 5.8 Å³, or 41% of a mean atom's volume. For the fixed cell's strain, 0.01 eV has been taken off its energy there. The Mo has next to no moment.", "On Sn the Mo would change the volume by −4.8 Å³, has a moment of 1.05 μB, and has 12 Cu at 2.68 Å.", "No site between the atoms was calculated. Each cell was relaxed again after the Mo had been pushed 0.3 Å off its place, so that no symmetry could hold it. That gained no more than 0.02 eV. A lower form may still have been missed. Zero-point motion and the entropy of vibrations are left out."]}, "run_times": {"this_property": ["Choice of a supercell: 2 s on 16 vCPUs (Intel Xeon).", "r²SCAN single point, 3 runs (8 atoms, 1,296 k-points): 19 to 21 s each on 4 vCPUs (AMD EPYC), summing to 59 s.", "r²SCAN single point, 4 runs (48 atoms): from 64 s (3×3×3 k-mesh, spin-polarised) to 4.8 min (6×6×6 k-mesh) on 16 vCPUs (AMD EPYC), summing to 13 min.", "r²SCAN relaxation in a fixed cell, 7 runs (48 atoms, 3×3×3 k-mesh): from 43 s (5 steps) to 4.7 min (spin-polarised, 5 steps) on 16 vCPUs (AMD EPYC), summing to 12 min.", "Together these used 6.6 vCPU-hours.", "Its runs, timed or not, include those on the perfect crystal, but not any shared ones behind its elements' energies and its competing phases."]}}